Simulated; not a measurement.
{"formula": "Ba2PaSe2S2", "space_group": "I4/mmm", "property": "magnetic ground state among collinear orders", "method": {"name": "r²SCAN+rVV10", "program": "dft", "known_error": "On compounds of Ce, Yb and the actinides in our tests, it told rightly whether a magnet has a net moment or is an antiferromagnet in 29 of 41, and gave moments to 30 of 43 that have no magnetic order. Its competing phases and elements may have used any of our builds. Put on one zero, their energies agreed within 0.13 meV per atom in nine of ten, but about one magnetic run in fifty ended in another state."}, "notes": ["The moments are spins alone, and a site's is that within a sphere whose radius is about 0.4 of its atom's shortest bond.", "The values with spin–orbit coupling rest on a further run, with no atom moved and the spins started along c. All the others leave it out.", "Few compounds of Pa have been made, so a missing competing phase is likelier than usual.", "A partly filled 5f shell has several states in r²SCAN, and a calculation can end in one that is up to 0.1 eV per atom above the lowest, with another gap and another ranking of the magnetic orders.", "The moments on protactinium are the spins alone, without the orbital moment, which opposes the spin and is usually as large or larger. The real moments on protactinium, and their order, may be quite different, or they may vanish.", "r²SCAN puts the filled 5f levels of protactinium too high and the empty ones too low, so the real gap may be much wider than r²SCAN's.", "With spin–orbit coupling a gap in r²SCAN+rVV10 is usually too narrow, so it needn't be nearer the real one than the gap without."], "caution": "Some of these results are doubtful; see the notes after them.", "structure": {"cell": {"a": 5.229, "c": 16.328}, "sites": [["Ba", "4e", 0, 0, 0.3661], ["Pa", "2a", 0, 0, 0], ["Se", "4e", 0, 0, 0.1711], ["S", "4c", 0, 0.5, 0]], "relaxed_in": "r²SCAN+rVV10", "starting_structure": "a calculated one from the Alexandria database"}, "values": {"magnetic_order": "antiferromagnetic", "kind_of_order_is_decided_in_this_method": true, "net_moment_μB_per_formula_unit": 0.0, "site_moments_μB": {"Pa": [0.51, -0.51]}, "with_spin_orbit": {"sizes_of_spin_moments_μB": {"Pa": 0.44}}, "without_it_on_the_same_k_points": {"sizes_of_spin_moments_μB": {"Pa": 0.51}}, "list_of_orders_from_another_structure_or_filling": [{"order": "the ground state's order (spins opposed in half of the Pa–Pa pairs at 5.23 Å and half at 8.99 Å)", "energy_meV_per_magnetic_atom": -73}, {"order": "parallel spins (0.7 μB on Pa)", "energy_meV_per_magnetic_atom": 0}, {"order": "spins opposed in none of the Pa–Pa pairs at 5.23 Å and all at 8.99 Å (0.7 μB on Pa)", "energy_meV_per_magnetic_atom": 0.0}, {"order": "spins opposed in all of the Pa–Pa pairs at 5.23 Å and half at 8.99 Å", "energy_meV_per_magnetic_atom": 10.8}]}, "ground_state": {"method": "r²SCAN+rVV10", "program": "dft", "energy_above_hull_meV_per_atom": 72}, "notes_on_the_results": {"notes": ["By their coarse meshes of k-points, the list's energies can be several meV off.", "Spins are opposed in half of the Pa–Pa pairs at 5.23 Å and in all at 7.40 Å. The spins form alternating (101) layers, 5.0 Å apart. The pairs that S bridges at over 140° are Pa–S–Pa at 5.23 Å (180°), half opposed.", "This is the lowest state found from seven collinear starts. The list's distances and energies, per Pa, are from rougher runs with fewer k-points, on the structure to which parallel spins first relaxed. With the two compared states relaxed and with the full k-points, this state lies 19.0 meV per Pa below parallel spins. The list leaves out the state without moments, which lies at +90.", "Parallel spins gain 55 meV per Pa on leaving the crystal's symmetry, under which the electrons share a degenerate level's orbitals equally. That comes from filling some of those orbitals rather than others, together with the distortion, and mostly from the filling if the atoms hardly move. The comparison of the orders allows for it.", "Spin–orbit coupling, which the search of orders leaves out, splits an f shell's levels by itself, so the real crystal may gain nothing by distorting.", "In its magnetic order, a distortion strains the crystal by up to 0.2%, which is averaged out in the structure that is given.", "The list is from before parallel spins gained 55 meV per Pa, so its differences hold much of that gain, and aren't couplings of the spins."]}}